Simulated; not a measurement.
{"formula": "Ba2SmNbO6", "space_group": "Fm-3m", "property": "Seebeck coefficient against doping and temperature", "of": {"carriers": "holes"}, "method": {"name": "Boltzmann equation at a constant relaxation time, on HSE06's bands without spin–orbit coupling, as our own script fitted them to its levels and r²SCAN's", "program": "Our DFT code and BoltzTraP2 26.3.1", "known_error": "In our only tests with gaps over 1 eV in r²SCAN, on three oxides and TiCoSb, whose gaps reach 2.2 eV, it fell short of all 14 measured coefficients, typically by a third. Those tests were with spin–orbit coupling."}, "notes": ["BoltzTraP2 interpolated the bands from 139 k-points that symmetry leaves distinct, and misses further points near the edges by about 2 meV.", "Each mass is that of one parabolic band with as many holes and the same conductivity or Seebeck coefficient.", "While one sign of carrier conducts, the coefficient depends on how the relaxation time changes with energy, and not on its length. The second set of values has scattering in proportion to the density of states, which in doped crystals missed measurements by more, nearly always falling short, and sometimes had the wrong sign.", "Doping only moves the Fermi level in the static crystal's bands, which is crude at 10²¹ per cm³. Phonon drag and polarons are left out, and whether the crystal can be so doped or so heated isn't calculated.", "The remaining notes are on the crystal's structure and ground state.", "A real form can lie above another if it is made at high pressure or temperature. DFT can also misrank two forms, as r²SCAN puts rutile above anatase, and hcp Co above bcc.", "Sm is calculated as trivalent, with its 4f electrons held in the core, so their moment and levels are left out. Its PAW file is pslibrary's, regenerated with an added f projector that was set by agreement with VASP.", "Sm's empty 4f level may really lie below the conduction band, and narrow the gap.", "The gap in r²SCAN is usually too narrow, unless a real 4f level lies inside it."], "caution": "Some of these results are doubtful; see the notes after them.", "values": {"net_doping_per_cm3": [1e+18, 1e+19, 1e+20, 1e+21], "seebeck_coefficient_microvolt_per_K": {"300 K": [750, 552, 354, 167], "600 K": [825, 627, 429, 233], "900 K": [871, 672, 474, 278]}, "seebeck_coefficient_with_scattering_by_density_of_states_microvolt_per_K": {"300 K": [702, 504, 310, 144], "600 K": [799, 600, 403, 212], "900 K": [841, 643, 445, 249]}, "conductivity_over_relaxation_time_1e18_per_ohm_m_s": {"300 K": [0.013, 0.13, 1.3, 12], "600 K": [0.012, 0.12, 1.2, 12], "900 K": [0.012, 0.12, 1.2, 12]}, "fermi_level_below_the_valence_band_top_eV": {"300 K": [-0.16, -0.1, -0.04, 0.04], "600 K": [-0.37, -0.25, -0.13, 0.0], "900 K": [-0.6, -0.43, -0.25, -0.06]}, "conductivity_mass_in_electron_masses": {"300 K": [2.2, 2.2, 2.2, 2.3], "600 K": [2.3, 2.3, 2.4, 2.4], "900 K": [2.4, 2.4, 2.4, 2.4]}, "seebeck_mass_in_electron_masses": {"300 K": [7.3, 7.3, 7.3, 7.1], "600 K": [6.5, 6.5, 6.5, 6.4], "900 K": [6.2, 6.2, 6.2, 6.1]}, "highest_power_factor_over_relaxation_time_1e10_W_per_m_K2_s": {"300 K": 34, "600 K": 65, "900 K": 89}, "doping_at_that_power_factor_per_cm3": {"300 K": 1e+21, "600 K": 1e+21, "900 K": 1e+21}, "seebeck_coefficient_at_that_power_factor_microvolt_per_K": {"300 K": 167, "600 K": 233, "900 K": 278}, "gap_of_these_bands_eV": 4.46}, "structure": {"cell": {"a": 8.566}, "sites": [["Ba", "8c", 0.25, 0.25, 0.25], ["Sm", "4a", 0, 0, 0], ["Nb", "4b", 0.5, 0.5, 0.5], ["O", "24e", 0.2673, 0, 0]], "relaxed_in": "r²SCAN", "starting_structure": "a calculated one from the Materials Project"}, "ground_state": {"method": "r²SCAN", "program": "our DFT code", "energy_above_hull_meV_per_atom": 9, "magnetic_order_without_4f_moments": "none"}, "notes_on_the_results": {"notes": ["The bands are r²SCAN's, corrected by a fit to HSE06's own levels at 52 k-points. Near the edges the fit misses a point that is left out of it by about 4 meV, on average.", "The bands have a gap of 4.46 eV, against a gap of 3.51 eV in r²SCAN. The 4f electrons of Sm are held in the core. That leaves out their moments, which would scatter the carriers, and their levels, which may lie in the gap and trap them.", "Within 0.3 eV of their top, the valence bands have maxima at Γ (one valley, shared by 3 bands) and at Γ (one valley, shared by 3 bands, 0.25 eV lower).", "These bands leave out spin–orbit coupling, which our DFT code can't give with the PAW files that we made to hold 4f in the core. It would change the coefficient wherever it splits or moves a band's edge, and may well split the holes', which several bands share. In VASP's r²SCAN, the bands have a gap of 3.47 eV with it, and a gap of 3.50 eV without.", "The highest power factor is sought among the dopings of 10¹⁷ to 10²¹ per cm³ that give the coefficient the carriers' own sign, and leave the Fermi level within 0.5 eV of the gap. At 300, 600 and 900 K it is still rising at one of those limits.", "The remaining notes are on the crystal's structure and ground state.", "The crystal lies 9 meV per atom above another structure of this formula, one built by analogy with a form of Ba₂NdNbO₆, in space group C2/m."]}, "run_times": {"this_property": ["Our DFT code, r²SCAN single point with band energies, 4 runs (10 atoms, 4×4×4 k-mesh): from 13 s (bands at 4 k-points) to 41 s (bands at 92 k-points) on 4 vCPUs (Intel Xeon), summing to 1.8 min.", "Gaussian-process model of a hybrid's correction to the bands, 3 runs: 2 s each on 4 vCPUs (AMD EPYC), summing to 6 s.", "Our DFT code, HSE06 single point with band energies, 2 runs (10 atoms, 3×3×3 k-mesh, light settings): 72 s (bands at 20 k-points) and 1.9 min (bands at 28 k-points) on 16 vCPUs (AMD EPYC).", "BoltzTraP2, band interpolation and Boltzmann transport (10 atoms, 12 bands, 139 irreducible k-points): 6 s on 4 vCPUs (AMD EPYC).", "BoltzTraP2, band interpolation and search for valleys (10 atoms, 12 bands, 139 irreducible k-points): 3 s on 4 vCPUs (AMD EPYC).", "Together these used 58 vCPU-minutes."]}}